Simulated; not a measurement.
{"step": "NiCp(NO)* → Ni(cyclo[CCHCHCHCH])(NO)* + H*", "covered_by": "H*, 3 in the cell, or 2.6 a nm²", "abbreviations": {"Cp": "cyclopentadienyl, C5H5"}, "face": "NiSi(111)", "about": "Part of a network of reactions for the thermal atomic layer deposition of NiSi on itself. The slab was cut from the crystal at rev-vdW-DF2's lattice (a = 5.156, b = 3.364, c = 5.600 Å), and is 8.2 Å thick, with its lowest 57% of atoms held and Ni and Si outermost. In rev-vdW-DF2 it had the lowest surface energy, by only 1 to 3%, of 39 endings of 9 low-index faces that aren't polar, each in its smallest cell, at chemical potentials midway between those of the film's equilibria with its two neighbouring solids. In rev-vdW-DF2's tests of this slab with Cl, CO and an adatom, a finer k-mesh than the energies' moved an energy of adsorption by up to 0.01 eV (0.8%), a wider cell (where the site was the same) by 0.009 eV (0.7%), and more held layers by 0.03 eV (2.3%), where the percentages are of those energies' mean size.", "method": "Plane-wave PAW DFT in our DFT code. rev-vdW-DF2 made the structures and vibrations, from starts that learned potentials proposed, and r²SCAN+rVV10, optB88-vdW and RPBE are single points on those structures. optB88-vdW is close kin to rev-vdW-DF2, so their agreement shows little. RPBE has no dispersion, so it binds large fragments too weakly, to the slab and to each other. A star marks what is adsorbed. Energies are electronic, with no zero-point energy unless they say so. PET-MAD ran with D3 dispersion. The slab is Ni42Si48, with its lowest 51 atoms held, in a cell of 1.16 nm² by 25 Å, with a dipole correction. Its k-mesh is 2×2 shifted for structures and 3×3 shifted for energies, which are extrapolated from a Gaussian smearing of 0.2 eV. Each energy had a search for lower electronic states. rev-vdW-DF2's also tested for a magnet, and the other methods have spin only where it found one. In a bond or a structure the slab's atoms are marked (s) and the layer's (l), and z is from the slab's highest atom under the layer alone. Atoms count as bonded within 1.22 times the sum of their covalent radii plus 0.1 Å, and hollows of different stacking aren't told apart. Wavenumbers are with the slab held still, so by the reduced mass the stretch of a bond to one of its atoms is too low, by up to about half where that atom is much the lighter. The layer is held still too, so the stretch of a heavy atom's bond to one of its light atoms can be several times too low. The layer's copies are spectators, and whatever the equation names is added to them. Every structure has that same count, which stay whole on the slab but are arranged anew, and its energy is taken against the layer alone, as its own search arranged it, which needn't be the lowest way. What is added can squeeze the spectators into the rest of a small cell, which can cost more than on a wide face at this coverage. Only a metal atom that is added, bare or in a complex, may bond to spectators, and not if one of its ligands is their like. Any other bond to one counts as another species, and so as another step. Whether such a layer would form, or last at a process's temperature, isn't tested here. Each reactant and product is at its lowest found, in a cell of its own with the whole layer. But NiCp(NO)* was sought by landing the free molecule, so a lower form may lie behind a barrier. A path may pass through such a form, and the values still count from the given one.", "the_layer_alone_in_rev-vdW-DF2": {"copies_by_their_bonds": {"H to 1 Si": 3}}, "search": "The learned potential PET-MAD began 18 scans and 40 guesses with the bonds half made, tried tops in 112 further arrangements of the spectators, and refined the lowest. DFT tried 3 of its lowest paths, and a lower one may exist. Moves between sites, of the spectators too, are taken to be faster than the step.", "known_errors": ["Against 15 barriers of small molecules on Ru, Rh, Ir and NiAl, derived from measurements (three are those of functionals that match molecular beams, one of them RPBE), the mean absolute error was 0.41 eV (46% of the mean size) in rev-vdW-DF2, 0.50 (55%) in r²SCAN+rVV10, 0.35 (39%) in optB88-vdW and 0.16 (18%) in RPBE. On average rev-vdW-DF2 put the 7 from the gas 0.56 eV (77%) too low, the 5 splittings on the surface 0.29 eV (31%) too low and the 3 recombinations 0.28 eV (22%) too high. In rev-vdW-DF2, 29 differences between them of over 0.2 eV (0.87 on average) were 58% off, and 86% had the right sign. So rev-vdW-DF2 missed our pass mark (0.2 eV and 25%, with differences under 50% off and 85% right in sign). RPBE met it. Trends between faces are barely tested. No measured case had a halogen, a precursor or a large ligand, or was on Mo or a silicide.", "In all 26 whole reactions that were checked against tabulated enthalpies (of metal halides, carbonyls and RuO₄), all four methods put the way from the gaseous precursor to the film too far uphill, by a mean 1.6 to 1.9 eV a molecule (47% to 57% of the mean size). Their spread doesn't show this error, and how it's shared among the steps is unknown.", "That check is of clean faces. Among spectators only two values were checked, water's binding among O on Ru and CO's barrier to burning among O on Rh (with 0.44 of a layer, against the measured 0.5), and the mean absolute error was 0.18 eV (20% of the mean size) in rev-vdW-DF2, 0.33 (37%) in r²SCAN+rVV10, 0.18 (21%) in optB88-vdW and 0.27 (30%) in RPBE. These are too few for a pass.", "A lower arrangement may exist. A fragment that is no step's reactant has seldom had such a start.", "Of 161 random states and tops on covered faces, a search twice as long from another seed found one lower by over 0.1 eV for 29 (18%), by 1.12 eV at most, and only a higher one for 25. It found one for 1 of the 2 that had none.", "In 14 random cases with no spin in the narrower cells, VASP's r²SCAN+rVV10 gave the saddles' heights over their two ends within 0.008 eV of this program's on average (1.0% of their mean size), and 0.04 eV at worst."], "outcome": "The top is a saddle that was converged on DFT's forces, with a negative curvature along its mode. DFT relaxations from its two sides gave the structures before and after it. Those could stop at 0.05 eV/Å, so either may be a shelf and no true minimum.", "top_above_the_reactants_eV": {"covered": {"rev-vdW-DF2": 1.57, "r²SCAN+rVV10": 1.69, "optB88-vdW": 1.65, "RPBE": 1.57, "range": "0.12 eV, 7% of their mean size (0.12 eV without RPBE)"}, "clean": {"rev-vdW-DF2": 1.66, "r²SCAN+rVV10": 1.68, "optB88-vdW": 1.76, "RPBE": 1.93}}, "top_above_the_free_molecule_eV": {"covered": {"rev-vdW-DF2": -0.71, "r²SCAN+rVV10": -1.15, "optB88-vdW": -0.72, "RPBE": 1.05, "range": "2.20 eV, 242% of their mean size (0.44 eV without RPBE)", "signs": "differ, but only by RPBE's"}, "clean": {"rev-vdW-DF2": -1.11, "r²SCAN+rVV10": -1.58, "optB88-vdW": -1.1, "RPBE": 0.6}}, "rise_of_the_top_from_the_clean_face_eV": {"rev-vdW-DF2": 0.4, "r²SCAN+rVV10": 0.43, "optB88-vdW": 0.37, "RPBE": 0.45, "range": "0.08 eV, 19% of their mean size (0.06 eV without RPBE)", "signs": "agree"}, "entrance": "PET-MAD pressed the molecule through the layer onto the slab and lifted it off in several ways, and DFT relaxed only the highest point of the lowest one or two, with the height of its centre held and springs that keep its bonds from stretching far, which can raise it. A point whose layer then moved by over 0.8 Å is passed over, so the easiest way in may be lower. It lay 2.9 Å from the slab, and at -0.34 eV against the free molecule in rev-vdW-DF2. So no clear barrier over the gas was seen, but the potential may hide one further in.", "rates": {"about": "By transition-state theory, at kT/h over the highest in free energy of the top and the two sides, with no tunnelling, diffusion or count of equivalent paths. Where two fragments meet, a constant is per site, and is to be multiplied by both coverages. The adsorbate's atoms vibrate harmonically on a rigid slab, with imaginary modes and those under 50 cm⁻¹ raised to that, which understates the entropy of what is loosely bound. They leave out the layer's own vibrations and the entropy of its arrangements. The products apart have no energy here, so no rise to them is counted.", "°C": [200, 300, 400], "forward": {"rev-vdW-DF2_zero_point_change_to_the_top_eV": -0.21, "rev-vdW-DF2_prefactor_over_the_top_at_300_°C_per_s": "7.3e+12", "log10_rate_constant_per_s": {"rev-vdW-DF2": [-1.6, 1.0, 2.8], "r²SCAN+rVV10": [-3.0, -0.1, 1.9], "optB88-vdW": [-2.6, 0.2, 2.2], "RPBE": [-1.6, 1.0, 2.8], "range": [1.4, 1.1, 0.9], "range_without_RPBE": [1.4, 1.1, 0.9]}}, "from_the_gas": {"about": "Of an ideal gas that is trapped at every collision, and then either leaves or takes this step, on 15 sites a nm². It assumes a free way to where the path begins, which may be a ready hole in the layer, so the real chance may be orders of magnitude lower.", "collisions_per_site_and_s_at_10_Pa": [6500.0, 5900.0, 5500.0], "log10_chance_per_collision_if_the_way_in_is_free": {"rev-vdW-DF2": [0.0, 0.0, 0.0], "r²SCAN+rVV10": [0.0, 0.0, 0.0], "optB88-vdW": [0.0, 0.0, 0.0], "RPBE": [-14.6, -12.8, -11.5], "range": [14.6, 12.8, 11.5], "range_without_RPBE": [0.0, 0.0, 0.0]}}}, "in_rev-vdW-DF2": {"apart": {"NiCp(NO)*": "Ni to 1 Ni and 2 Si; N to 1 Ni and 1 Si; O to 1 Si", "H*": "H to 1 Si"}, "along_the_path": {"before": {"eV_against_the_top_on_the_structures_mesh": -1.56, "parting_C10–H11_Å": 1.09, "bonded": "Ni to 1 Ni and 2 Si; N to 2 Si; O to 1 Si"}, "top": {"eV_against_the_top_on_the_structures_mesh": 0.0, "parting_C10–H11_Å": 1.57, "bonded": "Ni to 3 Si; C to 1 Si; H to 1 Ni and 1 Si; N to 2 Si; O to 1 Si"}, "after": {"eV_against_the_top_on_the_structures_mesh": -0.9, "parting_C10–H11_Å": 3.45, "bonded": "Ni to 3 Si; C to 1 Si; H to 1 Ni and 1 Si; N to 2 Si; O to 1 Si"}}, "at_the_top": {"bonds_to_the_slab_Å": {"Ni1–Si(s)": [2.34, 2.6, 2.78], "C10–Si(s)": [1.93], "H11–Ni(s)": [1.76], "H11–Si(s)": [1.9], "N12–Si(s)": [1.77, 1.85], "O13–Si(s)": [1.73]}, "own_bonds_Å": {"Ni1–C2": 2.23, "Ni1–C4": 2.27, "C2–C4": 1.41, "Ni1–C6": 2.18, "C4–C6": 1.44, "Ni1–C8": 2.07, "C6–C8": 1.42, "Ni1–C10": 2.06, "C2–C10": 1.47, "C8–C10": 1.46, "Ni1–N12": 1.96, "N12–O13": 1.47}, "bader_charge_e": -2.69, "bader_charges_e": {"Ni1": 0.37, "C2": -0.1, "C4": -0.07, "C6": -0.08, "C8": -0.1, "C10": -0.72, "N12": -1.31, "O13": -0.94}, "work_function_eV": {"the_layer_alone": 4.91, "with_it": 4.36}, "wavenumbers_cm-1": "1239i 48 84 105 132 156 213 222 228 263 381 402 475 547 576 617 644 724 757 765 774 809 819 848 875 942 1023 1033 1046 1113 1147 1261 1315 1374 1405 3119 3126 3137 3149", "to_the_nearest_spectators_Å": ["O13–H(l) 3.25", "H11–H(l) 3.91", "O13–H(l) 4.01"], "structure_Å": "Ni1 0.00 0.00 1.50; C2 1.91 0.24 2.61; H3 2.82 -0.35 2.47; C4 0.91 0.01 3.57; H5 0.91 -0.79 4.31; C6 -0.11 1.01 3.43; H7 -0.99 1.12 4.05; C8 0.25 1.86 2.35; H9 -0.31 2.72 1.99; C10 1.51 1.38 1.79; H11 2.61 2.27 1.09; N12 -1.05 -1.38 0.59; O13 -1.99 -2.43 1.01; Si(s) -1.57 0.20 -0.22; Si(s) 0.25 -1.93 -0.48; Si(s) 1.65 1.18 -0.13; Ni(s) 3.29 2.77 -0.45; Si(s) -3.07 -2.66 -0.33; H(l) -0.31 -5.17 1.47; H(l) 6.45 1.53 1.19; H(l) -5.91 -1.70 1.47"}}, "run_times": ["a search for a fragment's layers with the learned potential PET-MAD (117 atoms): 1,780 s on 16 vCPUs (AMD EPYC).", "anneals by molecular dynamics, and relaxations with a learned potential, and not DFT (93 atoms): 86 s on one shared H100.", "relaxations with a learned potential, and not DFT (93 atoms): 1 s on one shared H100.", "rev-vdW-DF2 relaxation of a slab in our DFT code, 5 runs (93 atoms): 55 to 93 s each on 16 vCPUs (AMD EPYC, Intel Xeon).", "rev-vdW-DF2 single point on a slab in our DFT code, with a search for lower electronic states, 4 runs (93 to 106 atoms): 27 to 318 s each on 16 vCPUs (AMD EPYC).", "a search for a fragment's poses with the learned potential PET-MAD (103 atoms): 1,452 s on 16 vCPUs (AMD EPYC).", "a search for a step's saddles with the learned potential PET-MAD, 2 runs (103 to 106 atoms): 1,978 to 2,354 s each on 16 vCPUs (AMD EPYC).", "a search for a fragment's poses among spectators with the learned potential PET-MAD (106 atoms): 858 s on 16 vCPUs (AMD EPYC).", "rev-vdW-DF2 search for a saddle and its ends in our DFT code, with the learned potential PET-MAD choosing the steps (106 atoms): 1,192 s on 16 vCPUs (Intel Xeon).", "r²SCAN+rVV10 single point on a slab in our DFT code, with a search for lower electronic states, 2 runs (93 to 106 atoms): 186 to 229 s each on 16 vCPUs (AMD EPYC, Intel Xeon).", "optB88-vdW single point on a slab in our DFT code, with a search for lower electronic states, 2 runs (93 to 106 atoms): 68 to 107 s each on 16 vCPUs (AMD EPYC, Intel Xeon).", "RPBE single point on a slab in our DFT code, with a search for lower electronic states, 2 runs (93 to 106 atoms): 58 s each on 16 vCPUs (AMD EPYC, Intel Xeon).", "rev-vdW-DF2 force constants of an adsorbate by finite differences in our DFT code, 3 runs (106 atoms): 487 to 682 s each on 16 vCPUs (AMD EPYC, Intel Xeon)."]}